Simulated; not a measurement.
{"material": "amorphous Zr₄₄Ge₃₇Hf₁₉ oxide", "nominal_atomic_percent": {"Ge": 12.33, "Hf": 6.33, "O": 66.67, "Zr": 14.67}, "how_its_cells_were_made": "The learned potential PET-MAD-S 1.6 cooled 6 melts of about 100 atoms (starting temperature 3700 to 4300 K) at 80 to 95 K/ps, with its pressure corrected to DFT's, to 45% of their starting temperature, and then to 300 K in a few ps. VASP, in r²SCAN+rVV10 without spin, then relaxed each glass's atoms and volume at 0 K. Springs kept the hot anions from pairing. So fast a quench leaves more disorder than a real glass has, and the composition may really crystallise or unmix.", "cell": "Number 4 of 6. One cell's values scatter about the glass's.", "atoms_in_the_cell": {"Ge": 12, "Hf": 6, "O": 66, "Zr": 15}, "structure": {"method": "A learned potential's quench, last relaxed in r²SCAN+rVV10 by our DFT code.", "cubic_cell_side_angstrom": 10.818, "positions_angstrom": {"Ge": [[5.64, 4.49, 10.43], [5.43, 9.51, 9.52], [7.18, 1.63, 7.52], [1.45, 5.48, 0.39], [0.77, 9.02, 1.82], [8.45, 1.95, 2.52], [8.17, 7.65, 4.61], [9.17, 7.01, 7.96], [6.92, 0.09, 1.06], [1.3, 0.33, 10.37], [8.68, 8.28, 1.2], [9.66, 3.05, 5.94]], "Hf": [[9.03, 5.12, 10.27], [7.99, 9.72, 7.17], [3.7, 7.3, 1.02], [10.05, 4.93, 3.35], [6.71, 6.25, 2.13], [0.75, 2.96, 8.95]], "O": [[7.65, 0.32, 8.56], [5.78, 0.15, 10.53], [10.64, 5.33, 1.02], [1.68, 4.63, 9.68], [9.66, 0.02, 6.82], [9.39, 1.65, 4.95], [9.68, 6.82, 4.28], [2.95, 7.84, 5.12], [4.67, 3.17, 0.33], [8.23, 9.38, 5.01], [4.06, 7.33, 8.16], [0.8, 1.97, 0.16], [7.95, 9.64, 0.42], [10.47, 6.2, 8.83], [0.05, 9.05, 3.4], [5.6, 4.69, 3.08], [6.79, 6.54, 4.34], [5.31, 5.93, 0.57], [9.46, 0.5, 2.71], [5.7, 2.28, 8.24], [1.05, 5.79, 3.76], [0.17, 3.56, 4.58], [0.89, 6.28, 6.38], [9.78, 3.08, 2.25], [4.43, 10.33, 8.34], [3.13, 2.66, 8.58], [1.05, 0.68, 4.0], [3.03, 0.45, 10.57], [7.66, 1.66, 0.98], [2.92, 5.05, 7.17], [8.05, 6.78, 0.54], [2.13, 6.97, 10.44], [7.87, 6.06, 8.72], [5.63, 2.81, 5.58], [4.33, 10.59, 5.23], [8.06, 7.35, 6.54], [8.21, 2.96, 7.09], [10.38, 8.14, 0.93], [3.42, 4.94, 4.35], [7.82, 8.03, 2.73], [6.86, 0.49, 6.15], [2.13, 10.63, 6.54], [6.6, 8.62, 8.54], [0.21, 3.41, 7.04], [5.36, 8.0, 6.1], [1.88, 8.4, 7.72], [5.56, 5.3, 6.17], [0.88, 0.98, 8.64], [9.46, 8.7, 8.26], [2.84, 5.3, 1.46], [6.31, 10.74, 2.68], [4.72, 8.55, 10.76], [7.32, 4.25, 10.76], [1.06, 10.67, 1.38], [2.83, 2.79, 5.9], [0.71, 9.61, 9.82], [8.11, 5.01, 2.74], [4.86, 7.28, 2.73], [0.09, 8.99, 5.87], [9.82, 3.51, 9.6], [1.94, 3.03, 2.61], [4.16, 1.89, 3.54], [5.25, 4.91, 8.77], [8.82, 4.45, 5.13], [2.24, 8.17, 2.12], [7.21, 2.42, 3.65]], "Zr": [[6.84, 4.25, 4.68], [2.71, 1.03, 5.03], [4.3, 1.62, 9.74], [4.39, 3.59, 7.11], [1.67, 4.58, 5.47], [10.03, 10.57, 4.72], [0.91, 7.6, 4.72], [5.93, 6.71, 7.71], [4.59, 6.69, 4.65], [0.55, 1.73, 2.23], [3.78, 3.75, 2.64], [2.0, 6.48, 8.27], [5.81, 0.93, 4.37], [0.46, 9.92, 7.79], [3.63, 9.11, 6.79]]}}, "density": {"method": "The volume that VASP's r²SCAN+rVV10 gave after the learned potential's quench.", "known_error": "It was 4% from the measured density (root mean square) in 45 oxide glasses and dense films.", "g_per_cm3": 5.73}, "thermal_conductivity": {"method": "Calculated by the harmonic theory of Allen and Feldman, in r²SCAN+rVV10 without spin, by our plane-wave PAW DFT code. That relaxed the cell's atoms again at its volume, to 0.003 eV/Å, and found its force constants by perturbation theory, at 500 eV and Γ. They were interpolated to 4×4×4 wavevectors, with the long-ranged forces of the Born charges. A mode's diffusivity sums its couplings to the others by the heat flux, and we gave that sum's delta function a Gaussian's standard deviation of 1.1 meV, which is four spacings of the lower half of the modes. The modes have Bose–Einstein statistics, and the structure is frozen at every temperature. Anharmonicity, the long free paths of sound waves, any electrons' heat and a film's interfaces are left out.", "known_error": "It usually reads low, and it failed its check on films. For about 55 bulk oxide glasses at room temperature, it gave a median 0.8 of the measured value, and 0.65 to 1.1 for eight in ten. About a quarter of those were measured as diffusivities, which we multiplied by our own heat capacities. For 19 oxide and nitride films the median was 0.8 too, but that range was 0.5 to 1.6, and it predicted the changes between one laboratory's films no better than assuming none. In–Zn and In–Ga–Zn oxides read 0.45 to 0.75, and no oxide of Hf or Zr could be checked. Other temperatures are nearly unchecked, and the cold values can be much lower still, as Si₃N₄'s was at 100 K.", "at_300_k_w_per_m_k": 0.786, "along_x_y_and_z_at_300_k_w_per_m_k": [0.831, 0.797, 0.729], "by_temperature_w_per_m_k": {"100 K": 0.395, "150 K": 0.547, "200 K": 0.655, "250 K": 0.731, "300 K": 0.786, "400 K": 0.855, "500 K": 0.894, "600 K": 0.918}}, "dielectric_response": {"method": "Perturbation theory in r²SCAN+rVV10 by our DFT code, on a shifted 2×2×2 mesh, with the ions' part from the harmonic modes at Γ. One soft mode can dominate that part in a cell.", "known_error": "These weren't themselves checked against measurements. In 356 oxide cells both constants were a median 2% above those of a method in VASP, whose static constant erred by about 25% against measured oxides. That one was 1.6 to 1.8 times too high for five of nine films with much La or Zr, and only 0.4 to 0.6 of the four highest measured constants, those of Nb₂O₅, SrTa₂O₆, LaLuO₃ and a bismuth borate.", "electronic_dielectric_constant": 3.99, "static_dielectric_constant": 15.6, "mean_born_charges_e": {"Ge": 3.62, "Hf": 5.02, "O": -2.26, "Zr": 5.02}}, "run_times": ["r²SCAN+rVV10 relaxation, perturbation theory with a field and Allen–Feldman sums in our DFT code (99 atoms): 659 s on 16 vCPUs (AMD EPYC)."]}